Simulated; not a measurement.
{"formula": "SrCaGa", "space_group": "C2/m", "property": "electric field gradients and quadrupole couplings", "method": {"name": "r²SCAN", "program": "dft", "known_error": "In our tests on 74 crystals, 83 quadrupole couplings of various elements lay typically 10% from the measured ones, and within 25% four times in five, though small ones can be far off."}, "notes": ["The gradients are for atoms at rest. Vzz is the tensor's principal value of largest size. A coupling is the size of eQVzz/h, for the isotope's tabulated quadrupole moment Q (Stone, IAEA, INDC(NDS)-0833, 2021)."], "caution": "Some of these results are doubtful; see the notes after them.", "structure": {"cell": {"a": 14.504, "b": 3.848, "c": 7.458, "beta": 105.03}, "sites": [["Sr", "4i", 0.1266, 0, 0.0643], ["Ca", "4i", 0.1348, 0, 0.5668], ["Ga", "4i", 0.4992, 0, 0.2908]], "relaxed_in": "r²SCAN", "starting_structure": "a calculated one from the Alexandria database"}, "values": {"sites": {"Sr": {"Vzz_1e21_V_per_m2": -1.99, "asymmetry": 0.98, "isotope": "87Sr", "quadrupole_coupling_size_MHz": 14.6, "highest_NQR_line_MHz": 2.24}, "Ca": {"Vzz_1e21_V_per_m2": 1.25, "asymmetry": 0.1, "isotope": "43Ca", "quadrupole_coupling_size_MHz": 1.23, "highest_NQR_line_MHz": 0.264}, "Ga": {"Vzz_1e21_V_per_m2": -1.72, "asymmetry": 0.98, "isotope": "69Ga", "quadrupole_coupling_size_MHz": 7.09, "highest_NQR_line_MHz": 4.07}}}, "ground_state": {"method": "r²SCAN", "program": "dft", "energy_above_hull_meV_per_atom": 47, "magnetic_order": "none"}, "notes_on_the_results": {"notes": ["At Ga, a coarser mesh of k-points changes the gradient by 16%.", "By Löwdin's projections, Ga's p orbital along the axis of Vzz holds 0.94 electrons, and the two across it 0.75 each on average. These counts move charge from anions to cations, so they compare only between sites with like neighbours, and to about 0.03 electron. In our tests an imbalance of under 0.2 electron followed the gradient poorly.", "At Sr and Ca, a coarser mesh of k-points may change the gradient by up to a quarter, or by 0.04 × 10²¹ V/m² where it is small.", "Where the asymmetry is near 1, Vzz's sign and axis say little.", "The remaining notes are on the crystal's structure and ground state.", "Another structure of this formula, one from Alexandria in space group Pnma, lies 25 meV per atom below the crystal.", "No moments are counted, by the atomic spheres and the net moment, but the run that gives the ground state's energy is spin-polarised, which the real crystal may not be. Its spin density's absolute value adds up to 0.06 μB per atom. Other results here may be for a state without spin."]}, "run_times": {"this_property": ["r²SCAN single point with electric field gradients, 2 runs (6 atoms): 19 s (972 k-points) and 30 s (2,112 k-points) on 16 vCPUs (Intel Xeon).", "r²SCAN single point (6 atoms, 525 k-points, spin-polarised): 85 s on 16 vCPUs (Intel Xeon).", "Together these used 36 vCPU-minutes."]}}